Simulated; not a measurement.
{"formula": "EuMo(PO4)2", "space_group": "P-1", "property": "relaxed structure and formation energy", "method": {"name": "r²SCAN+U (U = 2.7 eV on Mo)", "program": "dft", "known_error": "On oxides and halides with a U in our tests, it missed measured formation enthalpies by 0.03 eV per atom and volumes by 1% on average. Its competing phases and elements may have used any of our builds. Put on one zero, their energies agreed within 0.13 meV per atom in nine of ten, but about one magnetic run in fifty ended in another state."}, "notes": ["A learned potential took the relaxation's first steps, and DFT finished it. No distortion of lower symmetry was looked for, except any that an order of spins or orbitals brings, so the crystal may be unstable against one.", "The hull is built from a list of measured and predicted phases of these elements, in the same method. Most of those were relaxed by a learned potential and then loosely by DFT, which in a few left the potential's cell as it was.", "The energies of the metals with a U, and of O₂, F₂ and Cl₂, each have a shift that is fitted to measured formation enthalpies.", "The states at the Fermi level are averaged over about 0.1 eV.", "A label such as P1 counts that element's sites, in the structure's order.", "r²SCAN can make the volume of a compound of divalent Eu 5% too small. It also binds trivalent Eu too weakly, by about 0.6 eV for each Eu atom beyond its usual error, in our test against measurement.", "r²SCAN+U can choose the wrong magnetic order, or give one to a crystal that really has none."], "caution": "Some of these results are doubtful; see the notes after them.", "values": {"formation_energy_eV_per_atom": -2.698, "energy_above_hull_meV_per_atom": 8, "band_gap_eV": 0.0, "states_at_fermi_level_per_eV_per_atom": 0.57, "unenhanced_sommerfeld_coefficient_mJ_per_K2_per_mol_of_atoms": 1.35, "density_g_per_cm3": 4.71, "volume_Å3_per_atom": 12.85, "magnetic_order": "ferromagnetic", "kind_of_order_is_decided_in_this_method": true, "net_moment_μB_per_formula_unit": 9.0, "dimensions_of_bonding": 3, "is_polar": false, "nearest_neighbours_Å": {"P–O": 1.51, "Mo–O": 2.02, "Eu–O": 2.45}, "neighbours": {"Eu": "8 O (7 at 2.45 to 2.65 and 1 at 3.12 Å) [1 more O at 3.31 Å]", "Mo": "6 O at 2.02 to 2.15 Å [MoO₆ octahedron, angles 80 to 106°]", "P1 and P2": "4 O at 1.51 to 1.56 Å", "O1, O3, O7 and O8": "1 P at 1.55 to 1.56 Å, 1 Mo at 2.09 to 2.15 Å (P–O–Mo 121 to 136°) and 1 Eu at 2.48 to 2.49 Å", "O2 and O6": "1 P at 1.51 to 1.53 Å and 1 Mo at 2.02 to 2.03 Å (P–O–Mo 135 to 144°)", "O4": "1 P at 1.53 Å and 2 Eu at 2.46 and 2.65 Å", "O5": "1 P at 1.52 Å and 2 Eu at 2.45 and 3.12 Å"}, "shortest_distances_of_other_pairs_Å": {"Eu–P": 3.21, "Eu–Mo": 3.66}, "lowest_mixture_of_other_formulas": [{"formula": "EuPO4", "space_group": "P2_1/c", "share_of_atoms": 0.5, "formation_energy_eV_per_atom": -3.071, "structure_is_from": "the Materials Project"}, {"formula": "MoPO4", "space_group": "Cmcm", "share_of_atoms": 0.5, "formation_energy_eV_per_atom": -2.339, "structure_is_by_analogy": true}], "energy_above_that_mixture_meV_per_atom": 6}, "structure": {"cell": {"a": 4.843, "b": 7.312, "c": 8.788, "alpha": 91.27, "beta": 97.17, "gamma": 92.08}, "sites": [["Eu", "2i", 0.2359, 0.4863, 0.2264], ["Mo", "2i", 0.2652, 0.9891, 0.2641], ["P", "2i", 0.1928, 0.7646, 0.5711], ["P", "2i", 0.2989, 0.2211, 0.9379], ["O", "2i", 0.097, 0.218, 0.3711], ["O", "2i", 0.1039, 0.067, 0.8672], ["O", "2i", 0.1598, 0.7558, 0.3922], ["O", "2i", 0.1882, 0.4138, 0.9272], ["O", "2i", 0.316, 0.5896, 0.6336], ["O", "2i", 0.3584, 0.9438, 0.6177], ["O", "2i", 0.3643, 0.1908, 0.1127], ["O", "2i", 0.4302, 0.7784, 0.1393]], "relaxed_in": "r²SCAN+U (U = 2.7 eV on Mo)", "before_relaxation": {"source": "a calculated one, made by putting other elements into a structure from the Materials Project or the Crystallography Open Database and relaxing it with the learned potential PET-OMat", "space_group": "C2/m", "cell": {"a": 8.225, "b": 5.337, "c": 7.456, "beta": 92.28}, "sites": [["Eu", "2a", 0, 0, 0], ["Mo", "2c", 0, 0, 0.5], ["P", "4i", 0.3615, 0, 0.7265], ["O", "4i", 0.2398, 0, 0.5637], ["O", "4i", 0.2885, 0, 0.9111], ["O", "8j", 0.0301, 0.2588, 0.2886]]}}, "notes_on_the_results": {"notes": ["The crystal's relaxation began in space group C2/m with 12 atoms in the primitive cell, and didn't keep that symmetry.", "Through its 8 O, Eu shares edges with 1 Eu, 2 Mo and 2 P, and corners with 2 Eu and 4 P. Through its 6 O, Mo shares edges with 2 Eu, and corners with 6 P. Through its 4 O, each P shares an edge with 1 Eu, and corners with 2 Eu and 3 Mo.", "The formation energy is relative to distorted bcc Eu (antiferromagnetic in r²SCAN), Mo's fitted energy, black P (measured enthalpies usually start from red P or else from white P, which lies higher) and O₂'s fitted energy.", "The crystal lies 8 meV per atom above another structure of this formula, one built by analogy with a form of SrTiP₂O₈, in space group C2/c. That structure has a formation energy of −2.707 eV per atom and 12.9 Å³ per atom, and is listed with 24 atoms in its primitive cell. On its own mesh of k-points, that structure's gap is zero in r²SCAN+U (a full calculation may find another magnetic order, and a gap that differs by about 1 eV).", "Its Eu has a moment of about 6 μB, which marks it as trivalent, or nearly so. The real trivalent ion has no moment in its ground state, since its orbital moment, which is left out here, cancels its spin. r²SCAN+U also puts its one empty majority-spin 4f level at or just above the Fermi level, which closes any real gap or makes it far too narrow.", "Occupations of the d shells' natural orbitals, out of 1 for each spin, with U = 2.7 eV on Mo: Mo, majority 0.98 × 2, 0.74, 0.30, 0.28 and minority 0.27, 0.24, 0.12, 0.11, 0.08.", "The electrons with a U may settle in several states, and this is the lowest that a search found in this cell.", "Its Fermi level lies about 0.2 eV below a gap of about 3.1 eV, with 2 holes between them for every 24 atoms. r²SCAN puts europium's filled 4f states too high, which often closes a gap, and then makes its magnetic order unreliable. In that functional the crystal's electrons nearly fill whole bands, so the real one may well be a semiconductor."]}, "run_times": {"relaxation_and_ground_state": ["r²SCAN+U single point, 4 runs (12 atoms, spin-polarised): from 12 s (128 k-points, light settings) to 19 s (63 k-points) on 4 vCPUs, summing to 57 s.", "r²SCAN+U single point, 22 runs (spin-polarised): from 8 s (24 atoms, 64 k-points, light settings) to 4.8 min (48 atoms, 256 k-points) on 16 vCPUs, summing to 22 min.", "r²SCAN+U search for the lowest filling of the orbitals (12 atoms, 18 k-points, spin-polarised, light settings): 2.1 min on 4 vCPUs (AMD EPYC).", "r²SCAN+U search for the lowest filling of the orbitals (48 atoms, 8 k-points, spin-polarised, light settings): 2.1 min on 16 vCPUs (Intel Xeon).", "r²SCAN+U relaxation, 5 runs (spin-polarised): from 42 s (12 atoms, 240 k-points, 8 steps) to 3.4 min (48 atoms, 72 k-points, 7 steps) on 16 vCPUs, summing to 11 min.", "r²SCAN+U single point with band energies, 2 runs (24 atoms, 300 k-points, spin-polarised): 71 s (bands at 52 k-points) and 5.2 min (bands at 384 k-points) on 16 vCPUs.", "Together these used 11 vCPU-hours."]}}